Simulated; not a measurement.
{"material": "K(110) on MoSi₂(110) (molybdenum disilicide structure)", "family": "metal films on silicides and a germanide", "design": {"metal": "K(110)", "substrate": "MoSi2(110)"}, "interface": "K(110) on MoSi₂(110) (molybdenum disilicide structure)", "metal_structure": "bcc", "model": "A clean film on a clean face, at 0 K. It is strained to a common cell with at least six of its atoms to a layer, and never to a smaller one or a multiple of that, even where the two lattices match, so it usually meets the face at many different sites. The work of adhesion is the work to part them, or twice the metal's surface energy if that is less. The contact angle follows from it by the Young–Dupré equation.", "method": "r²SCAN+rVV10 with PAW at 450 eV, in the DFT code. The learned potential PET-MAD searched for the face's reconstruction and the film's placing, and DFT relaxed the lowest that it found, with the ceramic's lower half held and the film's outer layers rigid. There is no dipole correction. Each material's crystal and surface energy, and an insulator's band edges, were calculated once beforehand, and aren't among this design's timed runs.", "check_against_measurements": {"summary": "No measurement of wetting was found for these crystals, so the values are unchecked. On insulating oxides and halides, the same method's changes were 0.73 J/m² off, against 0.84 for predicting none.", "properties": {}}, "caution": "Some of these results are doubtful; see the notes after them.", "work_of_adhesion_J_per_m2": 0.26, "work_to_part_J_per_m2": 0.84, "work_to_part_before_sides_relax_J_per_m2": 0.9, "work_to_part_by_PET_MAD_J_per_m2": 0.89, "given_back_as_sides_relax_J_per_m2": {"film": 0.02, "ceramic": 0.04}, "contact_angle_degrees": 0, "metal_surface_energy_J_per_m2": 0.13, "ceramic_surface_energy_mean_of_both_faces_J_per_m2": 2.56, "first_layer_above_highest_ceramic_atom_angstrom": 2.91, "first_layer_to_nearest_ceramic_atom": {"K–Mo": {"least_angstrom": 3.84, "mean_angstrom": 3.91, "film_atoms": 7, "film_atoms_near_the_least": 7, "near_means_within_angstrom": 0.35}, "K–Si": {"least_angstrom": 3.12, "mean_angstrom": 3.14, "film_atoms": 7, "film_atoms_near_the_least": 7, "near_means_within_angstrom": 0.35}}, "in_the_top_angstrom_of_a_cell_of_the_bare_face": "2 Si and 1 Mo", "area_angstrom2": 141.3, "film_principal_strains": [0.0423, -0.0258], "angle_as_laid_between_film_shortest_in_plane_bond_and_face_shortest_repeat_degrees": 0.0, "k_mesh": [6, 1, 1], "crystals": ["MoSi₂ is indexed in I4/mmm, with a = 3.197 Å, c = 7.811 Å, as DFT relaxed it. It started from the Crystallography Open Database's entry 1010282, which PET-MAD relaxed first."], "structure_relaxed_by_PET_MAD": {"cell_angstrom": [[-2.265, 3.913, 0.0], [-27.043, -15.651, 0.0], [0.0, 0.0, 32.246]], "elements": ["Mo", "Mo", "Mo", "Mo", "Mo", "Mo", "Mo", "Mo", "Si", "Si", "Si", "Si", "Si", "Si", "Si", "Si", "Si", "Si", "Si", "Si", "Si", "Si", "Si", "Si", "Mo", "Mo", "Mo", "Mo", "Mo", "Mo", "Mo", "Mo", "Si", "Si", "Si", "Si", "Si", "Si", "Si", "Si", "Si", "Si", "Si", "Si", "Si", "Si", "Si", "Si", "Mo", "Mo", "Mo", "Mo", "Mo", "Mo", "Mo", "Mo", "Si", "Si", "Si", "Si", "Si", "Si", "Si", "Si", "Si", "Si", "Si", "Si", "Si", "Si", "Si", "Si", "Mo", "Mo", "Mo", "Mo", "Mo", "Mo", "Mo", "Mo", "Si", "Si", "Si", "Si", "Si", "Si", "Si", "Si", "Si", "Si", "Si", "Si", "Si", "Si", "Si", "Si", "K", "K", "K", "K", "K", "K", "K", "K", "K", "K", "K", "K", "K", "K", "K", "K", "K", "K", "K", "K", "K", "K", "K", "K", "K", "K", "K", "K"], "positions_angstrom": [[-21.412, -9.782, 5.577], [-19.164, -5.869, 5.577], [-14.652, -5.869, 5.577], [-12.404, -1.957, 5.577], [-7.891, -1.957, 5.577], [-5.643, 1.956, 5.577], [-28.173, -13.695, 5.577], [-25.925, -9.782, 5.577], [-19.145, -8.469, 5.5], [-16.897, -4.556, 5.5], [-12.384, -4.556, 5.5], [-10.136, -0.643, 5.5], [-5.623, -0.643, 5.5], [-3.375, 3.269, 5.5], [-25.905, -12.382, 5.5], [-23.657, -8.469, 5.5], [-23.683, -11.094, 5.5], [-19.17, -11.094, 5.5], [-16.922, -7.181, 5.5], [-12.41, -7.181, 5.5], [-10.161, -3.268, 5.5], [-5.649, -3.268, 5.5], [-3.401, 0.644, 5.5], [-25.931, -15.007, 5.5], [-24.795, -11.738, 7.746], [-20.282, -11.738, 7.746], [-18.034, -7.826, 7.746], [-13.521, -7.826, 7.746], [-11.273, -3.913, 7.746], [-6.761, -3.913, 7.746], [-4.513, -0.0, 7.746], [0.0, 0.0, 7.746], [-22.528, -10.427, 7.746], [-18.016, -10.427, 7.746], [-15.768, -6.514, 7.746], [-11.255, -6.514, 7.746], [-9.007, -2.601, 7.746], [-4.494, -2.601, 7.746], [-2.246, 1.312, 7.746], [-24.776, -14.339, 7.746], [-20.3, -9.137, 7.746], [-15.788, -9.137, 7.746], [-13.54, -5.225, 7.746], [-9.027, -5.225, 7.746], [-6.779, -1.312, 7.746], [-2.266, -1.312, 7.746], [-27.061, -13.05, 7.746], [-22.548, -13.05, 7.746], [-21.421, -9.783, 9.996], [-16.908, -9.783, 9.995], [-14.657, -5.869, 10.008], [-10.14, -5.866, 9.998], [-7.892, -1.953, 9.998], [-3.379, -1.952, 9.995], [-1.132, 1.96, 9.988], [-23.668, -13.694, 9.988], [-19.142, -8.464, 10.006], [-14.632, -8.465, 10.006], [-12.397, -4.56, 10.032], [-7.883, -4.559, 10.033], [-5.635, -0.646, 10.032], [-1.12, -0.644, 10.026], [-25.913, -12.381, 10.022], [-21.39, -12.376, 10.005], [-23.678, -11.087, 10.027], [-19.163, -11.087, 10.034], [-16.915, -7.174, 10.03], [-12.414, -7.18, 10.008], [-10.17, -3.27, 10.006], [-5.658, -3.27, 10.004], [-3.409, 0.644, 10.002], [-25.928, -15.0, 10.023], [-24.801, -11.737, 12.183], [-22.552, -7.826, 12.198], [-18.033, -7.824, 12.194], [-15.79, -3.914, 12.185], [-11.281, -3.916, 12.196], [-9.029, -0.001, 12.196], [-4.512, 0.003, 12.192], [-2.264, 3.916, 12.182], [-22.517, -10.417, 12.355], [-20.262, -6.502, 12.36], [-15.752, -6.502, 12.323], [-13.517, -2.598, 12.18], [-9.008, -2.599, 12.173], [-6.758, 1.314, 12.166], [-2.246, 1.312, 12.168], [-27.025, -10.412, 12.287], [-20.307, -9.136, 12.178], [-15.797, -9.137, 12.172], [-13.562, -5.233, 12.325], [-9.05, -5.234, 12.361], [-6.8, -1.319, 12.364], [-2.284, -1.316, 12.354], [-27.085, -13.058, 12.29], [-22.552, -13.049, 12.175], [-49.57, -20.911, 15.285], [-44.781, -20.818, 15.235], [-40.868, -18.391, 15.262], [-38.398, -14.421, 15.258], [-33.794, -14.273, 15.236], [-29.099, -14.054, 15.243], [-52.28, -24.874, 15.27], [-50.164, -24.905, 19.256], [-47.049, -21.597, 19.288], [-44.072, -17.967, 19.096], [-38.33, -19.066, 19.314], [-35.346, -15.506, 19.307], [-31.817, -12.431, 19.309], [-26.402, -12.571, 19.062], [-49.833, -21.262, 22.997], [-44.352, -21.821, 22.997], [-41.136, -18.467, 22.997], [-37.92, -15.113, 22.997], [-32.439, -15.672, 22.997], [-29.223, -12.318, 22.997], [-53.05, -24.616, 22.997], [-50.309, -24.895, 26.746], [-47.093, -21.541, 26.746], [-43.877, -18.188, 26.746], [-38.396, -18.746, 26.746], [-35.18, -15.393, 26.746], [-31.964, -12.039, 26.746], [-26.483, -12.598, 26.746]]}, "structure_relaxed_by_DFT": {"cell_angstrom": [[-2.265, 3.913, 0.0], [-27.043, -15.651, 0.0], [0.0, 0.0, 32.246]], "elements": ["Mo", "Mo", "Mo", "Mo", "Mo", "Mo", "Mo", "Mo", "Si", "Si", "Si", "Si", "Si", "Si", "Si", "Si", "Si", "Si", "Si", "Si", "Si", "Si", "Si", "Si", "Mo", "Mo", "Mo", "Mo", "Mo", "Mo", "Mo", "Mo", "Si", "Si", "Si", "Si", "Si", "Si", "Si", "Si", "Si", "Si", "Si", "Si", "Si", "Si", "Si", "Si", "Mo", "Mo", "Mo", "Mo", "Mo", "Mo", "Mo", "Mo", "Si", "Si", "Si", "Si", "Si", "Si", "Si", "Si", "Si", "Si", "Si", "Si", "Si", "Si", "Si", "Si", "Mo", "Mo", "Mo", "Mo", "Mo", "Mo", "Mo", "Mo", "Si", "Si", "Si", "Si", "Si", "Si", "Si", "Si", "Si", "Si", "Si", "Si", "Si", "Si", "Si", "Si", "K", "K", "K", "K", "K", "K", "K", "K", "K", "K", "K", "K", "K", "K", "K", "K", "K", "K", "K", "K", "K", "K", "K", "K", "K", "K", "K", "K"], "positions_angstrom": [[-21.412, -9.782, 5.577], [-19.164, -5.869, 5.577], [-14.652, -5.869, 5.577], [-12.404, -1.957, 5.577], [-7.891, -1.957, 5.577], [-5.643, 1.956, 5.577], [-28.173, -13.695, 5.577], [-25.925, -9.782, 5.577], [-19.145, -8.469, 5.5], [-16.897, -4.556, 5.5], [-12.384, -4.556, 5.5], [-10.136, -0.643, 5.5], [-5.623, -0.643, 5.5], [-3.375, 3.269, 5.5], [-25.905, -12.382, 5.5], [-23.657, -8.469, 5.5], [-23.683, -11.094, 5.5], [-19.17, -11.094, 5.5], [-16.922, -7.181, 5.5], [-12.41, -7.181, 5.5], [-10.161, -3.268, 5.5], [-5.649, -3.268, 5.5], [-3.401, 0.644, 5.5], [-25.931, -15.007, 5.5], [-24.795, -11.738, 7.746], [-20.282, -11.738, 7.746], [-18.034, -7.826, 7.746], [-13.521, -7.826, 7.746], [-11.273, -3.913, 7.746], [-6.761, -3.913, 7.746], [-4.513, 0.0, 7.746], [0.0, 0.0, 7.746], [-22.528, -10.427, 7.746], [-18.016, -10.427, 7.746], [-15.768, -6.514, 7.746], [-11.255, -6.514, 7.746], [-9.007, -2.601, 7.746], [-4.494, -2.601, 7.746], [-2.246, 1.312, 7.746], [-24.776, -14.339, 7.746], [-20.3, -9.137, 7.746], [-15.788, -9.137, 7.746], [-13.54, -5.225, 7.746], [-9.027, -5.225, 7.746], [-6.779, -1.312, 7.746], [-2.266, -1.312, 7.746], [-27.061, -13.05, 7.746], [-22.548, -13.05, 7.746], [-21.42, -9.785, 9.986], [-16.908, -9.786, 9.984], [-14.655, -5.87, 9.998], [-10.136, -5.866, 9.986], [-7.888, -1.954, 9.986], [-3.375, -1.953, 9.984], [-1.128, 1.959, 9.981], [-23.666, -13.696, 9.983], [-19.14, -8.466, 10.011], [-14.63, -8.467, 10.011], [-12.392, -4.56, 10.041], [-7.88, -4.56, 10.045], [-5.632, -0.648, 10.045], [-1.118, -0.647, 10.039], [-25.91, -12.383, 10.03], [-21.388, -12.378, 10.014], [-23.678, -11.091, 10.039], [-19.164, -11.091, 10.045], [-16.917, -7.179, 10.04], [-12.414, -7.184, 10.013], [-10.169, -3.274, 10.011], [-5.657, -3.274, 10.01], [-3.407, 0.64, 10.012], [-25.928, -15.006, 10.029], [-24.797, -11.737, 12.184], [-22.549, -7.826, 12.195], [-18.034, -7.825, 12.194], [-15.788, -3.914, 12.179], [-11.277, -3.916, 12.194], [-9.026, -0.001, 12.196], [-4.511, 0.001, 12.193], [-2.264, 3.914, 12.183], [-22.511, -10.416, 12.367], [-20.26, -6.502, 12.378], [-15.752, -6.506, 12.338], [-13.516, -2.6, 12.175], [-9.009, -2.602, 12.166], [-6.762, 1.31, 12.162], [-2.246, 1.31, 12.179], [-27.028, -10.417, 12.289], [-20.301, -9.136, 12.171], [-15.794, -9.138, 12.169], [-13.559, -5.234, 12.34], [-9.049, -5.237, 12.377], [-6.8, -1.323, 12.385], [-2.286, -1.322, 12.373], [-27.076, -13.057, 12.292], [-22.548, -13.051, 12.186], [-49.584, -20.926, 15.309], [-44.752, -20.851, 15.273], [-40.912, -18.402, 15.293], [-38.408, -14.454, 15.284], [-33.748, -14.258, 15.276], [-28.993, -13.966, 15.303], [-52.395, -24.9, 15.32], [-50.179, -24.933, 19.272], [-47.045, -21.566, 19.285], [-44.064, -17.965, 19.154], [-38.326, -19.036, 19.296], [-35.328, -15.513, 19.299], [-31.854, -12.394, 19.291], [-26.456, -12.619, 19.115], [-49.83, -21.266, 22.99], [-44.349, -21.825, 22.99], [-41.133, -18.471, 22.99], [-37.916, -15.117, 22.99], [-32.436, -15.676, 22.99], [-29.22, -12.322, 22.99], [-53.046, -24.62, 22.99], [-50.306, -24.899, 26.738], [-47.089, -21.546, 26.738], [-43.873, -18.192, 26.738], [-38.392, -18.751, 26.738], [-35.176, -15.397, 26.738], [-31.96, -12.043, 26.738], [-26.479, -12.602, 26.738]]}, "work_of_adhesion_is_capped": "The calculated work to part is larger than the metal's own work of cohesion, so the work of adhesion is the latter. The work to part is the interface's, and a margin of under about 0.1 J/m² doesn't settle which would break first.", "notes_on_the_results": {"warnings": ["The first layer's atoms have moved sideways against one another by 1.1 Å in rms, so that layer has turned or rearranged under the rest of the film, and the results are for that structure. In PET-MAD this placing takes 0.89 J/m² to part, against a median of 0.87 for all 16."]}, "run_times": ["search of a film's placings with PET-MAD (124 atoms): 76 s on 16 vCPUs (Intel Xeon).", "r²SCAN+rVV10 relaxation of a slab, 5 runs (28 to 124 atoms): 55 to 491 s each on 16 vCPUs (AMD EPYC, Intel Xeon)."]}